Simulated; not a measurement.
{"film": "amorphous In–Ga–Zn oxide (In:Ga:Zn = 1:3:2)", "defect": "one added Cl", "series": "Added Cl atoms in amorphous In–Ga–Zn oxide (In:Ga:Zn = 1:3:2), from site to site", "method": "Plane-wave PAW DFT in our DFT code, at the one k-point (¼, ¼, ¼) and at the film's own fixed lattice. r²SCAN found the structures, with the middle of a smooth cutoff at 330 eV in the searches and then at 540 eV. HSE06, DD-PBE0 and HISS are single points at those structures, at 510 eV. DD-PBE0 has 1/ε∞ = 0.294 of exact exchange, by the film's calculated ε∞, and HISS is a double range-separated hybrid. An even number of electrons was relaxed without spin, and then tested for a lower magnetic state in r²SCAN, but not in the hybrids. \"HSE06, relaxed\" is no single point, but has each structure converged again in HSE06. At each charge DFT relaxed starting structures about the site. Where a first round of those gave a form of the wanted sort, with an even number of electrons, a learned potential proposed more. The lowest form of that sort was taken, which needn't be the lowest in the cell. Where hops were searched, it then settled, step by step, into any lower minimum that it reaches with its charge kept, either over less than 0.2 eV or, if that minimum is no hop away, by a way no higher than its lowest hop. The film wasn't annealed about it. Only the ion Cl⁻ was searched, between the film's atoms or in the place of an O that it pushes out. The first starts lay within about 3.5 Å of the chosen O, and were followed wherever they relaxed to. A formation energy has the Fermi level at the same method's conduction edge, counts Cl from ½Cl₂ at rest, and has Kumagai and Oba's correction for a charge's images. The edges are from a 2×2×2 mesh through Γ. Electrons that spread over more than a quarter of the atoms are the band's, and give no value. Atoms' charges and spins, lengths and harmonic wavenumbers are r²SCAN's, the last with all but the defect's own atoms held. A free energy adds the ideal gases, those atoms' modes and an O₂'s spin states, less the chosen O's three modes for each O of the film that those atoms include or replace, and no other change in the film's vibrations or edges. To see whether the glass itself had relaxed, each of r²SCAN's forms was undone and relaxed, which can miss a gain. A form one hop away wasn't, and may include one. It's the end of a hop that was recorded, and others may end lower. In, Ga and Zn count as bonded to O, F or N within 2.65, 2.35 and 2.5 Å, and to Cl within 0.35 more. Two anions are bonded within 2.1 Å, or 2.3 with Cl. A metal's count of O leaves out an added O₂. Its bond to O is broken or made if it passes that length by 0.15 Å on both sides. Coordinates are in Å from the middle of the defect's anions, or from the O that has most of a lone hole, as are a form's distances to the chosen site and to other forms. The film's change leaves out any atom that is added or taken out, with its bonds.", "film's_making": "The film is modelled by 8 cubic, periodic and stoichiometric cells of 168 atoms, with no surface and no hydrogen of their own. A learned potential cooled each from a melt, at 10 K/ps from 1,900 to 700 K, at no pressure. r²SCAN relaxed the cells to zero pressure, though a cube keeps a shear stress of about 1 GPa, and aged them: it put a vacancy (neutral, and +2) or a proton at each O, or a hydride beside each metal atom, relaxed, undid that and relaxed again, and kept any form that was over 0.04 eV lower with no O–O or metal–metal bond. A wider search can still find lower ones. A sputtered or ALD film isn't made so, and its structure may differ.", "known_errors": "At 30 sites of ten such defects in three compositions, r²SCAN's search was repeated with up to twice the starts and other random shakes. Of their 55 forms, 51 kept their energy within 0.05 eV. The other four differed by 0.3 to 0.5 eV (20 to 35% of r²SCAN's mean gap), two each way, so a search can miss a lower form. In cells four times as large, relaxed again in r²SCAN at the lower cutoff and with no new search, 55 formation energies moved by 0.13 eV, and 39 levels by 0.12 (root mean squares; both about 9% of that gap). Those of charged added O, of two holes and of two trapped electrons moved by up to 0.5. At the same structures, 16 r²SCAN levels differed in VASP by 0.04 eV, and 47 formation energies by 0.08 (root mean squares; 3 and 6% of that gap).", "lab_check": "No energy or level of this defect in an amorphous film was compared with a measurement, so those and their trends with composition are unchecked. In crystals, the enthalpies of making ZnCl₂, GaCl₃ and InCl₃ from their metals' oxides and Cl₂, with O₂ given off, were compared with measured ones, at 298 K and with r²SCAN's harmonic modes. HSE06's were 0.06 eV off for each Cl (a root mean square; 25% of these small enthalpies), within our bar of 0.2 eV, r²SCAN's 28%, DD-PBE0's 24% and HISS's 9%. HSE06's changes between metals were off by 12% of the measured changes, within our bar of 50%. None has dispersion, which would lower these open crystals, so errors may cancel there. HSE06's gap of amorphous InGaZnO₄ is 21% under measured ones, and DD-PBE0's and HISS's are 8 to 9% over.", "cell": {"atoms": "In12 Ga36 Zn24 O96", "side_Å": 12.92, "film's_density_g/cm³": 5.48}, "site": "cell 4, site 145, an O that was chosen at random, apart from its cell's others", "cell's_gap_eV": {"r²SCAN": 1.77, "HSE06": 2.94, "DD-PBE0": 4.08, "HISS": 3.84, "HSE06, relaxed": 2.99}, "calculated_static_permittivity_in_the_correction": 11.3, "charges": [{"charge": "−1", "starting_structures": "54", "it_is": "a chloride ion", "its_anions": [{"atom": "Cl", "its_metals_(and_how_many_O_each_has)": "Zn at 2.56 Å (3 O), In at 2.56 Å (5 O), Zn at 2.65 Å (4 O), Zn at 2.74 Å (4 O)", "Bader_charge_e": -0.66}], "from_the_chosen_site_Å": 5.95, "film's_change": {"furthest_move": "O by 2.31 Å", "move_over_0.5_Å": "7 O, 3 Zn and 1 Ga", "bonds_broken": "1 In–O, 1 Ga–O and 5 Zn–O", "bonds_made": "1 In–O, 2 Ga–O and 2 Zn–O"}, "atoms_within_3.5_Å_xyz": "Cl 0.00 0.00 0.00; Zn -0.42 -0.31 2.50; In 1.15 2.06 1.01; Zn 2.60 -0.37 -0.33; Zn -2.11 1.66 -0.56; O 2.10 -2.15 0.19; O -2.98 0.32 0.46; O -1.24 -0.34 -2.82; O 2.10 0.30 -2.26; O -1.30 2.61 1.06; O 0.65 1.18 2.85; O 2.88 0.77 1.24; O -0.48 -2.16 2.42; O -1.09 2.48 -1.88; In 0.94 -1.23 -3.03", "its_own_atoms'_wavenumbers_cm⁻¹": [221, 204, 164], "formation_energy_eV": {"r²SCAN": -0.56, "HSE06": -0.31, "DD-PBE0": -0.82, "HISS": -0.68, "HSE06, relaxed": -0.33}, "of_which_the_images'_correction_in_r²SCAN_eV": 0.02, "to_add_for_a_free_energy_eV": {"against": "1 bar of Cl₂"}}], "note_on_the_runs": "A run of rough relaxations has up to four, with the time of all and the steps of the longest.", "run_times": ["rough r²SCAN relaxations of a search, in our DFT code, 17 runs (168 to 169 atoms): 72 to 1,339 s each on 4 vCPUs (AMD EPYC, Intel Xeon).", "relaxations with a learned potential, and not DFT (169 atoms): 6 s on one shared H100.", "r²SCAN relaxation and single point, in our DFT code (169 atoms): 168 s on 8 vCPUs (AMD EPYC).", "single points in HSE06, DD-PBE0, HISS, with the search for lower states, in our DFT code (169 atoms): 55 s on one H100.", "HSE06 relaxation and single point, in our DFT code (169 atoms): 31 s on one H100.", "r²SCAN force constants by finite differences, in our DFT code, 2 runs (168 to 169 atoms): 256 to 787 s each on 8 vCPUs (AMD EPYC, Intel Xeon).", "the molecule Cl₂ in each method, with its modes, in our DFT code (2 atoms): 507 s on 8 vCPUs (Intel Xeon).", "rough r²SCAN relaxations of a search, in our DFT code (168 atoms): 7 s on one H200.", "r²SCAN relaxation and single point, in our DFT code (168 atoms): 17 s on one H200.", "single points in HSE06, DD-PBE0, HISS, with the search for lower states, in our DFT code (168 atoms): 49 s on one H200.", "HSE06 relaxation and single point, in our DFT code (168 atoms): 21 s on one H200.", "single points in r²SCAN, HSE06, DD-PBE0, HISS, with the search for lower states, in our DFT code (168 atoms): 129 s on one H200.", "single points in HSE06, with the search for lower states, in our DFT code (168 atoms): 38 s on one H200."]}